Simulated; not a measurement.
{"formula": "Sr2LuWO6", "space_group": "C2/m", "property": "band gap and magnetic moments under pressure", "method": {"name": "r²SCAN+U (U = 3 eV on W), from cells of slightly less and more volume with the shape and atoms relaxed, at 0 K", "program": "dft", "known_error": "In our tests of r²SCAN on nine mostly stiff crystals without moments, the gap's dE/d ln V was on average 1.0 eV from the measured one and its dE/dP 7 meV per GPa, though a soft crystal's error per GPa can be many times that, and those tests say nothing of a magnet's slopes."}, "notes": ["The slopes leave out spin–orbit coupling, which can change them.", "The remaining notes are on the crystal's structure and ground state.", "The gap in r²SCAN+U may be too narrow, but a U on Mo or W can also open a gap in a crystal that is really a metal.", "The magnetic orders were compared without spin–orbit coupling, which is strong on W, and can change which is lowest.", "r²SCAN+U can choose the wrong magnetic order, or give one to a crystal that really has none.", "A U can give moments to a compound with one d electron that really has none, as it does the metal SrVO₃, and VO₂, whose ions really pair."], "caution": "The crystal's structure or ground state is in some doubt; see the notes after the results.", "structure": {"cell": {"a": 9.905, "b": 5.827, "c": 5.848, "beta": 125.82}, "sites": [["Sr", "4i", 0.2484, 0, 0.7349], ["Lu", "2a", 0, 0, 0], ["W", "2d", 0, 0.5, 0.5], ["O", "4i", 0.2686, 0, 0.1885], ["O", "8j", 0.0449, 0.2587, 0.3054]], "relaxed_in": "r²SCAN+U (U = 3 eV on W)", "starting_structure": "a calculated one, made by putting other elements into a structure from the Materials Project or the Crystallography Open Database and relaxing it with the learned potential PET-OMat"}, "values": {"gap_slope_with_pressure_meV_per_GPa": -9.2, "gap_slope_with_log_volume_eV": 1.43, "least_direct_gap_slope_with_log_volume_eV": 1.06, "log_moment_slope_with_log_volume": 0.23, "hydrostatic_bulk_modulus_GPa": 155}, "ground_state": {"method": "r²SCAN+U", "program": "dft", "energy_above_hull_meV_per_atom": 2, "band_gap_eV": 1.29, "band_gap_with_spin_orbit_eV": 1.26, "magnetic_order": "antiferromagnetic"}, "notes_on_the_results": {"notes": ["With 2% less and more volume (steps of 0.02 in ln V), and the shape and atoms relaxed, in the same magnetic order, the pressure changes by +3.23 and −2.96 GPa, which is a bulk modulus of 155 GPa. Each 1% of volume changes a by 0.32%, b by 0.38% and c by 0.26%, and the angles too.", "The r²SCAN+U gap changes by −28 meV when squeezed and by +29 meV when stretched, so dE/d ln V is 1.43 eV and dE/dP is −9.2 meV per GPa.", "The least direct gap changes by −21 meV when squeezed and by +22 meV when stretched, so its dE/d ln V is 1.06 eV and its dE/dP is −6.9 meV per GPa.", "The integral of the spin density's size, which is 0.11 μB per atom, changes by −0.46% when squeezed and by +0.47% when stretched, so d ln m/d ln V is 0.23.", "The remaining notes are on the crystal's structure and ground state.", "The lowest calculated mixture of competing phases rests on the fitted energy of W, with which that metal's compounds are usually off by 0.1 eV for each of its atoms, and seldom by over 0.3. Alloys and other metal-rich compounds of W are left out in r²SCAN+U, and one of them might lower the mixture."]}, "run_times": {"this_property": ["r²SCAN+U relaxation in a fixed cell, 9 runs (20 atoms, 150 k-points, spin-polarised): from 55 s (5 steps) to 2.1 min (6 steps) on 16 vCPUs, summing to 13 min.", "r²SCAN+U single point with band energies, 3 runs (20 atoms, 150 k-points, bands at 38 k-points, spin-polarised): 43 to 57 s each on 16 vCPUs (Intel Xeon), summing to 2.4 min.", "Together these used 4.0 vCPU-hours."]}}